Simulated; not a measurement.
{"formula": "ScSeS", "space_group": "P-1", "property": "band gap under pressure", "method": {"name": "r²SCAN, from cells of slightly less and more volume with the shape and atoms relaxed, at 0 K", "program": "dft", "known_error": "In our tests of r²SCAN on nine mostly stiff crystals without moments, the gap's dE/d ln V was on average 1.0 eV from the measured one and its dE/dP 7 meV per GPa, though a soft crystal's error per GPa can be many times that."}, "notes": ["The remaining notes are on the crystal's structure and ground state.", "The gap in r²SCAN is typically 20 to 30% too narrow, by our tests."], "values": {"gap_slope_with_pressure_meV_per_GPa": -90.8, "gap_slope_with_log_volume_eV": 5.05, "least_direct_gap_slope_with_log_volume_eV": 4.48, "hydrostatic_bulk_modulus_GPa": 55.6}, "structure": {"cell": {"a": 3.892, "b": 5.166, "c": 6.981, "alpha": 70.28, "beta": 77.33, "gamma": 87.69}, "sites": [["Sc", "2i", 0.2078, 0.1741, 0.1787], ["Se", "2i", 0.3939, 0.7741, 0.5253], ["S", "2i", 0.2039, 0.7188, 0.0767]], "relaxed_in": "r²SCAN", "starting_structure": "a calculated one from the Alexandria database"}, "ground_state": {"method": "r²SCAN", "program": "dft", "energy_above_hull_meV_per_atom": 67, "band_gap_eV": 1.33, "magnetic_order": "none"}, "notes_on_the_results": {"notes": ["With 2% less and more volume (steps of 0.02 in ln V), and the shape and atoms relaxed, the pressure changes by +1.16 and −1.06 GPa, which is a bulk modulus of 55.6 GPa. Each 1% of volume changes a by 0.38%, b by 0.27% and c by 0.30%, and the angles too.", "The r²SCAN gap changes by −109 meV when squeezed and by +93 meV when stretched, so dE/d ln V is 5.05 eV and dE/dP is −90.8 meV per GPa.", "The least direct gap changes by −97 meV when squeezed and by +82 meV when stretched, so its dE/d ln V is 4.48 eV and its dE/dP is −80.6 meV per GPa."]}, "run_times": {"this_property": ["r²SCAN relaxation in a fixed cell, 11 runs (6 atoms, 320 k-points): from 9 s (1 step) to 38 s (5 steps) on 16 vCPUs, summing to 3.3 min.", "r²SCAN single point with band energies, 3 runs (6 atoms, 72 k-points, bands at 115 k-points): 10 to 12 s each on 4 vCPUs (AMD EPYC), summing to 33 s.", "Together these used 56 vCPU-minutes."]}}